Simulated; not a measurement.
{"formula": "KLiCoCl4", "space_group": "P2_1/m", "property": "relaxed structure and formation energy", "method": {"name": "r²SCAN+U+rVV10 (U = 2.3 eV on Co)", "program": "dft", "known_error": "On oxides and halides with a U in our tests, it missed measured formation enthalpies by 0.03 eV per atom and volumes by 2% on average. Its competing phases and elements may have used any of our builds. Put on one zero, their energies agreed within 0.13 meV per atom in nine of ten, but about one magnetic run in fifty ended in another state."}, "notes": ["The hull is built from a list of measured and predicted phases of these elements, in the same method. Most of those were relaxed by a learned potential and then loosely by DFT, which in a few left the potential's cell as it was.", "The energies of the metals with a U, and of O₂, F₂ and Cl₂, each have a shift that is fitted to measured formation enthalpies.", "A label such as Cl1 counts that element's sites, in the structure's order.", "The formation energy is relative to bcc K, bcc Li, Co's fitted energy and Cl₂'s fitted energy.", "Our list of phases has no other structure of this formula, so none was compared.", "In our tests on five chlorides and bromides, the gap in r²SCAN with a U was up to 1.5 eV too narrow.", "r²SCAN+U+rVV10 can choose the wrong magnetic order, or give one to a crystal that really has none."], "caution": "Some of these results are doubtful; see the notes after them.", "values": {"formation_energy_eV_per_atom": -1.636, "energy_above_hull_meV_per_atom": 67, "band_gap_eV": 3.47, "gap_is_direct": false, "least_direct_gap_eV": 3.51, "density_g_per_cm3": 2.41, "volume_Å3_per_atom": 24.25, "magnetic_order": "antiferromagnetic", "kind_of_order_is_decided_in_this_method": true, "net_moment_μB_per_formula_unit": 0.0, "dimensions_of_bonding": 3, "is_polar": false, "nearest_neighbours_Å": {"Co–Cl": 2.26, "Li–Cl": 2.37, "K–Cl": 3.06}, "neighbours": {"K": "9 Cl at 3.06 to 3.70 Å and 1 Li at 3.65 Å", "Li": "4 Cl (1 at 2.37, 2 at 2.43 and 1 at 2.45 Å) [LiCl₄, with angles of 89, 94, 102 and 132°]", "Co": "4 Cl (1 at 2.26, 2 at 2.28 and 1 at 2.30 Å) [CoCl₄ tetrahedron, angles 96 to 122°]", "Cl1": "1 Co at 2.26 Å, 1 Li at 2.37 Å and 1 K at 3.06 Å", "Cl2": "1 Co at 2.30 Å, 1 Li at 2.45 Å and 4 K (1 at 3.16, 2 at 3.60 and 1 at 3.70 Å)", "Cl3": "1 Co at 2.28 Å, 1 Li at 2.43 Å and 2 K at 3.20 and 3.30 Å"}, "shortest_distances_of_other_pairs_Å": {"Li–Co": 3.08, "K–Co": 3.73}, "lowest_mixture_of_other_formulas": [{"formula": "KCoCl3", "space_group": "Pnma", "share_of_atoms": 0.714, "formation_energy_eV_per_atom": -1.556, "structure_is_by_analogy": true}, {"formula": "LiCl", "space_group": "Fm-3m", "share_of_atoms": 0.286, "formation_energy_eV_per_atom": -2.07, "structure_is_from": "the Materials Project"}], "energy_above_that_mixture_meV_per_atom": 67}, "structure": {"cell": {"a": 6.138, "b": 6.948, "c": 8.204, "beta": 104.01}, "sites": [["K", "2e", 0.227, 0.25, 0.0744], ["Li", "2e", 0.288, 0.25, 0.6428], ["Co", "2e", 0.7959, 0.25, 0.6672], ["Cl", "2e", 0.5032, 0.25, 0.4392], ["Cl", "2e", 0.6157, 0.25, 0.883], ["Cl", "4f", 0.0508, 0.0057, 0.7227]], "relaxed_in": "r²SCAN+U+rVV10 (U = 2.3 eV on Co)", "before_relaxation": {"source": "a calculated one from the Alexandria database", "space_group": "P2_1/m", "cell": {"a": 6.126, "b": 8.159, "c": 8.352, "beta": 103.13}, "sites": [["K", "2e", 0.2034, 0.25, 0.1075], ["Li", "2e", 0.2851, 0.25, 0.6796], ["Co", "2e", 0.7848, 0.25, 0.6999], ["Cl", "2e", 0.4998, 0.25, 0.4773], ["Cl", "2e", 0.6065, 0.25, 0.9116], ["Cl", "4f", 0.0338, 0.0402, 0.7378]]}}, "notes_on_the_results": {"notes": ["DFT reaches this structure both by itself and after a learned potential has taken the relaxation's first steps. No distortion of lower symmetry was looked for, except any that an order of spins or orbitals brings, so the crystal may be unstable against one.", "Through its 4 Cl, Li shares edges with 2 Co. Through its 4 Cl, Co shares edges with 2 Li. That count leaves out K.", "Occupations of the d shells' natural orbitals, out of 1 for each spin, with U = 2.3 eV on Co: Co, majority 1.00 × 4, 0.99 and minority 1.00, 0.99, 0.13, 0.12, 0.09.", "The electrons with a U may settle in several states, and this is the lowest that a search found in this cell.", "The band gap is indirect, from the zone-boundary point k = (0, 0, 0.5) to the zone-boundary point k = (0.5, 0, −0.5). The least direct gap lies at the zone-boundary point k = (0, 0, 0.5). Here k is in the reciprocal axes of the conventional cell."]}, "run_times": {"relaxation_and_ground_state": ["The learned potential PET-OMat, first guess at the structure, which DFT may not use (14 atoms): 11 s on 4 vCPUs (Intel Xeon).", "r²SCAN+U+rVV10 single point, 13 runs (14 atoms): from 12 s (30 k-points, light settings) to 42 s (3×3×3 k-mesh, spin-polarised, light settings) on 4 vCPUs (Intel Xeon), summing to 6.4 min.", "r²SCAN+U+rVV10 single point, 17 runs (spin-polarised): from 13 s (28 atoms, 15 k-points, light settings) to 35 s (14 atoms, 120 k-points) on 16 vCPUs (Intel Xeon), summing to 5.8 min.", "r²SCAN+U+rVV10 search for the lowest filling of the orbitals, 3 runs (14 atoms, spin-polarised, light settings): from 61 s (12 k-points) to 2.7 min (6 k-points) on 4 vCPUs (Intel Xeon), summing to 6.3 min.", "r²SCAN+U+rVV10 relaxation, 4 runs (14 atoms, spin-polarised): from 7 s (30 k-points, 2 steps) to 28 s (24 k-points, 10 steps) on 16 vCPUs (Intel Xeon), summing to 57 s.", "r²SCAN+U+rVV10 single point with band energies, 2 runs (14 atoms, 120 k-points, spin-polarised): 32 s (bands at 21 k-points) and 64 s (bands at 76 k-points) on 16 vCPUs (Intel Xeon).", "Together these used 3.1 vCPU-hours."]}}